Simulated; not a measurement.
{"formula": "Ba4SnTeI2", "space_group": "P2/m", "property": "relaxed structure and formation energy", "method": {"name": "r²SCAN+rVV10", "program": "dft"}, "notes": ["A learned potential took the relaxation's first steps, and DFT finished it. No distortion of lower symmetry was looked for, except any that an order of spins or orbitals brings, so the crystal may be unstable against one.", "The values with spin–orbit coupling rest on a further run, with no atom moved. All the others leave it out.", "The hull is built from a list of measured and predicted phases of these elements, in the same method. Most of those were relaxed by a learned potential and then loosely by DFT, which in a few left the potential's cell as it was.", "A label such as Ba1 counts that element's sites, in the structure's order.", "Our list of phases has no other structure of this formula, so none was compared."], "caution": "Some of these results are doubtful; see the notes after them.", "values": {"formation_energy_eV_per_atom": -1.606, "energy_above_hull_meV_per_atom": 13, "cohesive_energy_eV_per_atom": 3.83, "band_gap_eV": 0.0, "states_at_fermi_level_per_eV_per_atom": 0.13, "unenhanced_sommerfeld_coefficient_mJ_per_K2_per_mol_of_atoms": 0.3, "density_g_per_cm3": 4.82, "volume_Å3_per_atom": 45.21, "magnetic_order": "none", "formation_energy_with_spin_orbit_eV_per_atom": -1.6, "band_gap_with_spin_orbit_eV": 0.0, "states_at_fermi_level_with_spin_orbit_per_eV_per_atom": 0.13, "dimensions_of_bonding": 3, "is_polar": false, "nearest_neighbours_Å": {"Ba–Sn": 3.36, "Ba–Te": 3.48, "Ba–I": 3.64}, "neighbours": {"Ba1": "1 Sn at 3.36 Å, 2 Te at 3.48 Å and 3 I (2 at 3.66 and 1 at 3.77 Å)", "Ba2": "2 Sn at 3.41 Å, 1 Te at 3.50 Å and 3 I (1 at 3.64 and 2 at 3.72 Å)", "Sn": "6 Ba (2 at 3.36 and 4 at 3.41 Å) [octahedron, angles 84 to 96°]", "Te": "6 Ba (4 at 3.48 and 2 at 3.50 Å)", "I1": "6 Ba (2 at 3.64 and 4 at 3.66 Å)", "I2": "6 Ba (4 at 3.72 and 2 at 3.77 Å)"}, "lowest_mixture_of_other_formulas": [{"formula": "Ba6SnTe2I3", "space_group": "C2/m", "share_of_atoms": 0.5, "formation_energy_eV_per_atom": -1.718, "structure_is_from": "Alexandria"}, {"formula": "Ba3SnI2", "space_group": "Fddd", "share_of_atoms": 0.25, "formation_energy_eV_per_atom": -1.452, "structure_is_by_analogy": true}, {"formula": "Ba5Sn2Te2", "space_group": "Cmce", "share_of_atoms": 0.188, "formation_energy_eV_per_atom": -1.42, "structure_is_by_analogy": true}, {"formula": "BaI2", "space_group": "Pnma", "share_of_atoms": 0.062, "formation_energy_eV_per_atom": -2.096, "structure_is_from": "the Materials Project"}], "energy_above_that_mixture_meV_per_atom": 13}, "structure": {"cell": {"a": 8.742, "b": 5.059, "c": 8.684, "beta": 109.69}, "sites": [["Ba", "2m", 0.2485, 0, 0.7779], ["Ba", "2n", 0.2333, 0.5, 0.2234], ["Sn", "1a", 0, 0, 0], ["Te", "1e", 0.5, 0.5, 0], ["I", "1f", 0, 0.5, 0.5], ["I", "1g", 0.5, 0, 0.5]], "relaxed_in": "r²SCAN+rVV10", "before_relaxation": {"source": "a calculated one from the Alexandria database", "space_group": "P2/m", "cell": {"a": 8.842, "b": 5.096, "c": 8.894, "beta": 109.35}, "sites": [["Ba", "2m", 0.2489, 0, 0.7821], ["Ba", "2n", 0.2321, 0.5, 0.2205], ["Sn", "1a", 0, 0, 0], ["Te", "1e", 0.5, 0.5, 0], ["I", "1f", 0, 0.5, 0.5], ["I", "1g", 0.5, 0, 0.5]]}}, "notes_on_the_results": {"notes": ["The states at the Fermi level are averaged over about 0.1 eV. Its bands overlap so little that this average may be what gives it most of them, so they and the Sommerfeld coefficient are only rough.", "Through its 2 Te and 3 I, Ba1 shares edges with 8 Ba, and corners with 9 Ba (Ba–Te/I–Ba 84 to 180°). Through its 1 Te and 3 I, Ba2 shares edges with 5 Ba, and corners with 10 Ba (Ba–Te/I–Ba 84 to 180°). That count leaves out Sn.", "The formation energy is relative to bcc Ba, grey Sn, trigonal Te and solid I₂.", "No lower state came from starting with parallel or opposed spins.", "Any gap is under 0.05 eV, as the valence and conduction bands touch or nearly do.", "With spin–orbit coupling it has no gap, as the valence and conduction bands overlap by at least 0.02 eV. Without it there is none, as they overlap by at least 0.02 eV. The two overlaps come from different k-points, so a change in them needn't all be the coupling's.", "Its bands, in r²SCAN+rVV10, touch or overlap only slightly, and that functional can close a real gap."], "on_the_method": {"known_error": "On compounds with a large volume per atom in our tests, it missed measured formation enthalpies by 0.06 eV per atom and volumes by 1.7% on average. Its competing phases and elements may have used any of our builds. Put on one zero, their energies agreed within 0.13 meV per atom in nine of ten, but about one magnetic run in fifty ended in another state."}}, "run_times": {"relaxation_and_ground_state": ["The learned potential PET-MAD, first guess at the structure, which DFT may not use (8 atoms): 10 s on 4 vCPUs (AMD EPYC).", "r²SCAN+rVV10 single point, 4 runs (8 atoms): from 20 s (96 k-points, light settings) to 31 s (32 k-points, spin-polarised) on 4 vCPUs (Intel Xeon), summing to 93 s.", "r²SCAN+rVV10 single point, 6 runs (spin-polarised, light settings): from 4 s (8 atoms, 96 k-points) to 22 s (16 atoms, 48 k-points) on 16 vCPUs, summing to 96 s.", "r²SCAN+rVV10 relaxation, 2 runs (8 atoms): 40 s (120 k-points, 6 steps) and 43 s (250 k-points, 4 steps) on 16 vCPUs (Intel Xeon).", "r²SCAN+rVV10 single point with band energies, 2 runs (8 atoms, 120 k-points): 9 s (bands at 210 k-points) and 10 s (bands at 46 k-points) on 16 vCPUs.", "r²SCAN+rVV10 single point with density of states (8 atoms, 54 k-points, 432-point k-mesh for the density of states): 7 s on 16 vCPUs (AMD EPYC).", "r²SCAN+rVV10+SOC single point with density of states (8 atoms, 54 k-points, 432-point k-mesh for the density of states): 20 s on 16 vCPUs (AMD EPYC).", "r²SCAN+rVV10+SOC single point with band energies (8 atoms, 54 k-points, bands at 14 k-points): 19 s on 16 vCPUs (Intel Xeon).", "Together these used 72 vCPU-minutes."]}}